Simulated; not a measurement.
{"formula": "Li8Hg2In", "space_group": "R-3m", "property": "electric field gradients and quadrupole couplings", "method": {"name": "r²SCAN", "program": "dft", "known_error": "In our tests on 74 crystals, 83 quadrupole couplings of various elements lay typically 10% from the measured ones, and within 25% four times in five, though small ones can be far off."}, "notes": ["Spin–orbit coupling is left out, which can move the gradients at and beside Hg and In. In our tests it moved some heavy elements' by next to nothing, and Bi's in Bi₂Se₃ by over half."], "caution": "Some of these results are doubtful; see the notes after them.", "values": {"sites": null}, "structure": {"cell": {"a": 4.624, "c": 31.665}, "sites": [["Li", "6c", 0, 0, 0.0913], ["Li", "6c", 0, 0, 0.1832], ["Li", "6c", 0, 0, 0.2763], ["Li", "6c", 0, 0, 0.3656], ["Hg", "6c", 0, 0, 0.4528], ["In", "3a", 0, 0, 0]], "relaxed_in": "r²SCAN", "starting_structure": "a calculated one from the Open Quantum Materials Database"}, "ground_state": {"method": "r²SCAN", "program": "dft", "energy_above_hull_meV_per_atom": 13, "magnetic_order": "none"}, "notes_on_the_results": {"notes": ["The gradients are for atoms at rest. Vzz is the tensor's principal value of largest size, in 10²¹ V/m², and η its asymmetry. C_Q is the size of eQVzz/h, for ²⁰¹Hg, which has spin 3/2 and Q = +387 mb (Stone, IAEA, INDC(NDS)-0833, 2021). A site's number counts its element's sites in the structure's order. None is given as a value, since a gradient at Hg didn't settle.", "The gradient at Hg didn't settle, since its Vzz of about −2.47 changes by 0.95 on a coarser mesh of k-points.", "Vzz at other sites: Li1 −0.02, Li2 +0.01, Li3 −0.01, Li4 +0.01, In −1.62.", "At another element's site that isn't called unsure, a coarser mesh of k-points may change the gradient by up to a quarter, or by 0.04 × 10²¹ V/m² where it is small."]}, "run_times": {"this_property": ["r²SCAN single point with electric field gradients (11 atoms, 968 k-points, 800 eV cutoff): 20 s on 16 vCPUs (Intel Xeon).", "r²SCAN single point with electric field gradients (11 atoms, 578 k-points, 800 eV cutoff): 63 s on 4 vCPUs (Intel Xeon).", "Together these used 9.5 vCPU-minutes."]}}